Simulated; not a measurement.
{"formula": "SrMgGe", "space_group": "Pnma", "property": "band gap under pressure", "method": {"name": "r²SCAN, from cells of slightly less and more volume with the shape and atoms relaxed, at 0 K", "program": "dft", "known_error": "In our tests of r²SCAN on nine mostly stiff crystals without moments, the gap's dE/d ln V was on average 1.0 eV from the measured one and its dE/dP 7 meV per GPa, though a soft crystal's error per GPa can be many times that."}, "notes": ["The remaining notes are on the crystal's structure and ground state.", "A real form can lie above another if it is made at high pressure or temperature. DFT can also misrank two forms, as r²SCAN puts rutile above anatase, and hcp Co above bcc."], "caution": "Some of these results are doubtful; see the notes after them.", "values": {"gap_slope_with_pressure_meV_per_GPa": -34.4, "gap_slope_with_log_volume_eV": 1.46, "least_direct_gap_slope_with_log_volume_eV": 0.63, "hydrostatic_bulk_modulus_GPa": 42.4}, "structure": {"cell": {"a": 7.842, "b": 4.605, "c": 8.567}, "sites": [["Sr", "4c", 0.0151, 0.25, 0.1834], ["Mg", "4c", 0.1413, 0.25, 0.5629], ["Ge", "4c", 0.2803, 0.25, 0.8914]], "relaxed_in": "r²SCAN", "starting_structure": "a calculated one from the Materials Project"}, "ground_state": {"method": "r²SCAN", "program": "dft", "energy_above_hull_meV_per_atom": 11, "band_gap_eV": 0.31, "magnetic_order": "none"}, "notes_on_the_results": {"notes": ["With 1% less and more volume (steps of 0.01 in ln V), and the shape and atoms relaxed, the pressure changes by +0.43 and −0.42 GPa, which is a bulk modulus of 42.4 GPa. Each 1% of volume changes a by 0.28%, b by 0.19% and c by 0.53%.", "The r²SCAN gap changes by −14 meV when squeezed and by +15 meV when stretched, so dE/d ln V is 1.46 eV and dE/dP is −34.4 meV per GPa.", "The least direct gap changes by −6 meV when squeezed and by +7 meV when stretched, so its dE/d ln V is 0.63 eV and its dE/dP is −14.9 meV per GPa.", "A slope of under 1 eV in the volume is within the method's error, so even its sign is unsure.", "The remaining notes are on the crystal's structure and ground state.", "The crystal lies 11 meV per atom above another structure of this formula, one built by analogy with a form of BaMgGe, in space group P4/nmm.", "In r²SCAN, a gap as narrow as this crystal's is often half the real one, or less."]}, "run_times": {"this_property": ["r²SCAN relaxation in a fixed cell, 6 runs (12 atoms, 128 k-points): from 10 s (2 steps) to 20 s (3 steps) on 16 vCPUs (AMD EPYC), summing to 80 s.", "r²SCAN single point with band energies, 3 runs (12 atoms, bands at 40 k-points): from 17 s to 19 s (both of those: 72 k-points) on 4 vCPUs (AMD EPYC), summing to 54 s.", "Together these used 25 vCPU-minutes."]}}